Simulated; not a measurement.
{"subject": "Diffusion of one Pt adatom on Ag(111)", "series": ["Adatoms on Ag(111), in which the adatom changes", "Pt adatoms on metals' close-packed faces, in which the substrate's metal changes"], "substrate": "The cell has Ag₆₄ and one adatom, in 11.53 × 11.53 Å at 60°, and is 22.6 Å high. It was cut from the fcc crystal (a = 4.077 Å in r²SCAN+rVV10), with close-packed rows along x, and its lowest 32 atoms are held. The clean slab was relaxed in each semilocal method, also from one random shake, which found nothing lower by over 0.02 eV. No other reconstruction was tried, whatever the real face does.", "method": {"r²SCAN+rVV10": "Plane-wave PAW in the DFT code, with a cutoff of 570 eV (the middle of a smooth one), 3 × 3 k-points centred on Γ, Gaussian smearing of 0.15 eV extrapolated to zero, and a dipole correction. Sites and saddles were run without spin, unless a test of each found a lower magnetic state. Each site and saddle is converged to 0.03 eV/Å on DFT's own forces, and each saddle's DFT curvature along its path is negative or nearly zero, unless a doubt says otherwise. Forces had an SCF tolerance of 1e-6 eV an atom, which is looser than the default. Each energy had the default, and the program's search for lower electronic states.", "PBEsol": "Converged in the same way at its own lattice constant (-0.6%), with a cutoff of 420 eV. Its points began at r²SCAN+rVV10's, and it had no search of its own for other sites or paths.", "RPBE": "Converged in the same way at its own lattice constant (+3.3%), with a cutoff of 420 eV. Its points began at r²SCAN+rVV10's, and it had no search of its own for other sites or paths.", "search": "The learned potential PET-MAD-S v1.6.0, corrected to this case's 12 r²SCAN+rVV10 points, proposed the structures. From 6 unlike places it found 3 sites and traced 2 paths between sites, and 6 exchanges with one surface atom, of which DFT followed the lowest if it came within about 0.6 eV of the hops. Every energy here is DFT's, but which sites a saddle joins, and the stability of each point in other directions, rest on that corrected potential. An exchange that DFT didn't follow can still end far below the adatom's lowest site.", "left_out": "The energies have no zero-point or thermal part, and no spin–orbit coupling. The cell is neutral, and the surface has no defects but those named."}, "known_errors": ["Against 87 measured barriers on flat faces, mostly of metals, r²SCAN+rVV10's median error is 26% (0.08 eV), more often too high than too low, which misses our mark of 20%. Between cases that share an adatom or a substrate and differ by over 0.1 eV, it has the right order in 169 of 186 pairs, with a mean error of 47% of the mean difference. The measurements have errors too, and those of different laboratories sometimes differ severalfold. On the 67 that all three have, the median errors are 25% in r²SCAN+rVV10, 26% in PBEsol and 19% in RPBE.", "Against 26 measured adsorption energies of metal atoms, nearly all on metals, r²SCAN+rVV10's median error is 26% (0.53 eV; always guessing the measured median gives 15%), and it binds too strongly in 21. That misses our mark of 10%.", "A harder search from other starts, begun on another potential, was made for 24 random cases of this sort. It changed none of 31 barriers by over 0.03 eV, and 2 more had a value in only one of the searches. Rearranged structures are only met by chance, and it met one over 0.1 eV below the usual search's lowest in 1 of those cases. In one its lowest site was 1.6 eV (20%) higher.", "In 15 random cases on flat metals, two more layers with a finer k-mesh and more vacuum changed barriers by a mean of 0.01 eV (2% of their mean size) and at most 0.03 eV, and adsorption energies by a mean of 0.04 eV (1% or less of their mean size) and at most 0.14 eV. In 1 case the larger cell gave no barrier. In one more the two cells' lowest sites were unlike structures, 2.8 eV apart.", "In 11 random cases on flat metals, a wider cell changed barriers by a mean of 0.01 eV (3% of their mean size) and at most 0.07 eV, and adsorption energies by a mean of 0.04 eV (1% of their mean size) and at most 0.11 eV. In one more the two cells' lowest sites were unlike structures, 1.1 eV apart."], "meanings": "An adsorption energy is from the clean slab and the free atom, and is negative where the atom binds. A barrier for hopping is the highest saddle on the lowest route that was found from the adatom's lowest site to a copy of it, less that site's energy. A structure counts as rearranged, and not as a site, if an atom of the slab has left its place, or if the adatom lies over 2 Å below where it would touch the slab from above (by covalent radii).", "energies_eV": {"barrier for hopping, in the easiest direction": {"r²SCAN+rVV10": 0.052, "PBEsol": 0.059, "RPBE": 0.044}, "adsorption energy": {"r²SCAN+rVV10": -4.042, "PBEsol": -4.244, "RPBE": -3.191}}, "agreement_between_methods": ["The barrier for hopping spans 0.015 eV among these 3 methods, or 29% of their mean size.", "The adsorption energy spans 1.053 eV among these 3 methods, or 28% of their mean size.", "They agree on the sign of each energy that more than one of them gives."], "rates_per_second": {"about": "At 25, 100, 250 and 400 °C, for crossing one copy of that saddle from the site that its barrier counts from, by transition-state theory with no tunnelling or recrossing. Every method takes r²SCAN+rVV10's prefactors, which treat the adatom alone, on a held slab, as a quantum harmonic oscillator. The prefactors haven't been checked against measurements, and an error of 0.1 eV in a barrier changes a rate 49-fold at 25 °C and 5.6-fold at 400 °C.", "hopping, in the easiest direction": {"prefactor": "1.9e12, 1.9e12, 1.9e12, 1.9e12 (from vibrations of 2.1, 2.1 and 3.8 THz at the site, and 2.5 and 3.8 THz across the saddle)", "note": "The barrier is under 3 kT from 25 °C in r²SCAN+rVV10, PBEsol and RPBE. The motion is then no longer by separate hops, and the rate is only a scale.", "r²SCAN+rVV10": "2.5e11, 3.7e11, 5.9e11, 7.6e11", "PBEsol": "1.9e11, 3.0e11, 5.0e11, 6.7e11", "RPBE": "3.4e11, 4.7e11, 7.0e11, 8.7e11", "fastest_over_slowest": "1.8, 1.6, 1.4, 1.3"}}, "routes_in_r²SCAN+rVV10": {"barrier for hopping, in the easiest direction": "Routes of this height span the whole plane. On the corrected potential one of them has 4 moves, of 0.7, 1.0, 0.9 and 0.7 Å, and advances by (1.4, -2.5) Å."}, "sites_and_saddles_in_r²SCAN+rVV10": {"lowest site": {"place": "an fcc hollow (above no atom of the second layer)", "nearest_neighbours_A": "3 Ag at 2.60", "height_over_the_clean_slab's_outermost_atom_A": 1.89, "most_displaced_atom_of_the_slab": "Ag, by 0.10 Å", "adatom's_Bader_charge_e": -0.43, "adatom's_Hirshfeld_moment_muB": 0.0, "change_in_the_work_function_eV": 0.13, "atoms_around_the_adatom_A": "Pt 0.00 0.00 0.00; Ag -0.01 1.76 -1.91; Ag 1.52 -0.89 -1.91; Ag -1.53 -0.88 -1.91; Ag 2.86 1.65 -1.86; Ag -2.88 1.65 -1.86; Ag -0.01 -3.32 -1.86"}, "saddle of the hop": {"energy_over_the_lowest_site_eV": 0.052, "place": "0.3 Å from an hcp hollow (above an atom of the second layer)", "nearest_neighbours_A": "2 Ag at 2.58, 1 Ag at 2.68", "height_over_the_clean_slab's_outermost_atom_A": 1.89, "most_displaced_atom_of_the_slab": "Ag, by 0.17 Å", "adatom's_Bader_charge_e": -0.44, "adatom's_Hirshfeld_moment_muB": 0.0, "change_in_the_work_function_eV": 0.13, "adatom's_rough_share_of_the_motion_along_the_path": 0.66, "atoms_around_the_adatom_A": "Pt 0.00 0.00 0.00; Ag -1.24 1.12 -1.96; Ag 0.35 -1.63 -1.96; Ag 1.72 0.99 -1.80; Ag -2.51 -1.45 -1.79; Ag 0.30 3.52 -1.88; Ag 3.20 -1.50 -1.88"}, "other site 1": {"energy_over_the_lowest_site_eV": 0.015, "place": "a bridge", "nearest_neighbours_A": "2 Ag at 2.56, 1 Ag at 2.81, 1 Ag at 2.94", "height_over_the_clean_slab's_outermost_atom_A": 1.84, "most_displaced_atom_of_the_slab": "Ag, by 0.25 Å", "adatom's_Bader_charge_e": -0.44, "adatom's_Hirshfeld_moment_muB": 0.0, "change_in_the_work_function_eV": 0.13, "atoms_around_the_adatom_A": "Pt 0.00 0.00 0.00; Ag 0.92 -1.37 -1.96; Ag -0.73 1.48 -1.96; Ag -1.96 -1.13 -1.67; Ag 2.11 1.22 -1.65; Ag -3.55 1.31 -1.84; Ag -0.64 -3.73 -1.84"}}, "clean_surface": {"work_function_eV": {"r²SCAN+rVV10": 4.53, "PBEsol": 4.61, "RPBE": 4.25}, "top_layer's_d_band_centre_from_the_Fermi_level_eV": {"r²SCAN+rVV10": {"Ag": -4.45}}}, "free_atom": {"moment_muB": {"r²SCAN+rVV10": 2.0, "PBEsol": 2.0, "RPBE": 2.0}, "has_fractional_occupations_in": ["PBEsol"]}, "run_times": ["r²SCAN+rVV10 relaxation of a bulk metal in the DFT code (1 atoms): 8 s on 8 vCPUs (AMD EPYC).", "r²SCAN+rVV10 relaxation of a clean slab (64 atoms): 305 s on 16 vCPUs (AMD EPYC).", "search for sites and paths on the learned potential PET-MAD-S v1.6.0 (65 atoms): 314 s on 8 vCPUs (AMD EPYC).", "r²SCAN+rVV10 single points that steer the search in the DFT code, 3 runs (65 atoms): 310 to 411 s each on 16 vCPUs (AMD EPYC, AMD EPYC 9755, Intel Xeon 6975P-C).", "search for sites and paths on the learned potential PET-MAD-S v1.6.0, corrected to the DFT points so far, 3 runs (65 atoms): 76 to 496 s each on 8 vCPUs (AMD EPYC).", "r²SCAN+rVV10 points that settle a minimum, and its search for lower states, in the DFT code, 2 runs (65 atoms): 887 to 1,275 s each on 16 vCPUs (Intel Xeon).", "r²SCAN+rVV10 points that settle a saddle, and its search for lower states, in the DFT code, 2 runs (65 atoms): 711 to 726 s each on 16 vCPUs (AMD EPYC).", "r²SCAN+rVV10 single point of a clean slab, with the search for lower states, in the DFT code (64 atoms): 493 s on 16 vCPUs (Intel Xeon).", "r²SCAN+rVV10 states of a free atom in the DFT code (1 atoms): 323 s on 8 vCPUs (AMD EPYC).", "r²SCAN+rVV10 single points for the adatom's vibrations in the DFT code, 2 runs (65 atoms): 453 to 565 s each on 16 vCPUs (AMD EPYC, Intel Xeon).", "PBEsol relaxation of a bulk metal in the DFT code (1 atoms): 8 s on 8 vCPUs (AMD EPYC).", "PBEsol relaxation of a clean slab, 2 runs (64 atoms): 17 to 150 s each on 16 vCPUs (AMD EPYC).", "PBEsol single point of a clean slab, with the search for lower states, in the DFT code (64 atoms): 175 s on 16 vCPUs (AMD EPYC).", "PBEsol states of a free atom in the DFT code (1 atoms): 16 s on 8 vCPUs (AMD EPYC).", "PBEsol points that settle a minimum, and its search for lower states, in the DFT code, 2 runs (65 atoms): 347 to 385 s each on 16 vCPUs (Intel Xeon).", "PBEsol points that settle a saddle, and its search for lower states, in the DFT code, 2 runs (65 atoms): 210 to 407 s each on 16 vCPUs (AMD EPYC, Intel Xeon).", "RPBE relaxation of a bulk metal in the DFT code (1 atoms): 8 s on 8 vCPUs (AMD EPYC).", "RPBE relaxation of a clean slab, 2 runs (64 atoms): 17 to 169 s each on 16 vCPUs (AMD EPYC).", "RPBE single point of a clean slab, with the search for lower states, in the DFT code (64 atoms): 179 s on 16 vCPUs (AMD EPYC).", "RPBE states of a free atom in the DFT code (1 atoms): 24 s on 8 vCPUs (AMD EPYC).", "RPBE points that settle a minimum, and its search for lower states, in the DFT code, 2 runs (65 atoms): 365 to 463 s each on 16 vCPUs (AMD EPYC, Intel Xeon).", "RPBE points that settle a saddle, and its search for lower states, in the DFT code, 2 runs (65 atoms): 215 to 597 s each on 16 vCPUs (AMD EPYC, Intel Xeon)."]}